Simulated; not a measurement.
{"formula": "SrMg6Au4", "space_group": "P-6m2", "property": "optical response and colour of a metal", "method": {"name": "r²SCAN", "program": "dft", "known_error": "In our tests on 21 metals, its reflectance near 633 nm missed the measured one by 4 percentage points in the median, but by 19 to 28 in copper, TiN and AuAl₂, and in an earlier test by 38 in VN."}, "notes": ["The spectrum is that of independent particles, without local fields or spin–orbit coupling. The free electrons' damping isn't calculated, but taken as 0.1 eV. The transitions between bands are smeared by 0.1 eV, and their lifetimes, which would smooth peaks and dips, are left out.", "A reflectance is a flat surface's at normal incidence, and the colour is that of its mirror reflection in daylight. They and ε are means over polarisations. The film is free-standing and has that mean ε, and the sunlight is AM1.5G. The sphere is far smaller than the wavelength, and a value for a range is a mean over photon energy.", "r²SCAN puts the filled d bands of Au too high, so any transitions from them begin too low, in a true metal by some tenths of an eV.", "The lowest plasmon is taken as the first energy at which ε₁ rises through zero with an ε₂ under 2, or under 5 if that zero is sharp. The strongest peak of energy loss can lie far higher. Over 8 eV ε₁ often grazes zero, so the plasmon can be many eV wide, and another zero could have counted. Its energy hasn't been tested against measurement."], "values": {"unscreened_plasma_energy_of_free_electrons_eV": 4.87, "least_unscreened_plasma_energy_over_polarisations_eV": 4.02, "polarisation_of_plasmon_and_onset": "along c", "lowest_plasmon_eV": 8.13, "interband_onset_eV": null, "reflectance_percent": {"450 nm": 71, "550 nm": 74, "633 nm": 74, "650 nm": 75}, "permittivity_at_633_nm": {"ε1": -15, "ε2": 13}, "interband_ε2": {"0.5 eV": 97, "0.75 eV": 78, "1 eV": 45, "1.25 eV": 28, "1.5 eV": 19, "2 eV": 13, "3 eV": 5.5, "5 eV": 3.7}, "plasmonic_quality_−ε1/ε2_at_633_nm": 1.1, "colour_CIELAB": {"L*": 89, "a*": -2, "b*": 3, "C*": 4}, "sunlight_absorbed_by_an_opaque_piece_percent": 24, "daylight_through_a_10_nm_film_percent": 31, "width_of_hyperbolic_range_eV": 0.0, "absorption_of_a_small_sphere_in_water_um2_per_um3": {"400 to 700 nm": 22, "700 to 1350 nm": 3.2}, "mean_interband_ε2_from_800_to_2500_nm": 51}, "structure": {"cell": {"a": 7.89, "c": 4.3}, "sites": [["Sr", "1a", 0, 0, 0], ["Mg", "3j", 0.5343, 0.4657, 0], ["Mg", "3k", 0.2021, 0.7979, 0.5], ["Au", "1c", "1/3", "2/3", 0], ["Au", "3k", 0.8013, 0.1987, 0.5]], "relaxed_in": "r²SCAN", "starting_structure": "a calculated one from the Alexandria database"}, "ground_state": {"method": "r²SCAN", "program": "dft", "energy_above_hull_meV_per_atom": 5, "magnetic_order": "none"}, "notes_on_the_results": {"notes": ["The free electrons' plasma energy is 4.87 eV (4.0 across c and 6.2 along c). The plasmon is given for light polarised along c, where the crystal conducts best. With the transitions between bands, the lowest plasmon lies at 8.13 eV, where that polarisation's ε₁ rises through zero and ε₂, with the free electrons' part, is 1.4.", "For light polarised along c, the ε₂ of the transitions between bands is already over 1 at 0.3 eV, the lowest energy that is looked at, so no onset is given. A clear window, in which it stays under 1 just above the plasmon, is looked for only where the plasmon lies under 5 eV.", "At 633 nm, by axis, ε is −12 + 16i across c and −19 + 7.2i along c. Depending on the polarisation, it reflects 68% across c and 86% along c, a contrast of 18 points.", "The absorption of a small sphere of it in water has no strong, clear peak between 0.5 and 5 eV, but rises to 123 μm² per μm³ by 5 eV. The sphere's plasmon needs ε₁ near −3.5 and a small ε₂."]}, "run_times": {"this_property": ["r²SCAN single point with independent-particle optics (11 atoms, 360 k-points, 149 bands, k·p interpolation between the k-points): 2.2 min on 4 vCPUs (AMD EPYC)."]}}